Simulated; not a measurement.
{"formula": "TiP4O12", "space_group": "C2/c", "property": "refractive index and optical absorption", "method": {"name": "r²SCAN by independent particles, moved to HSE06's gap, without excitons, local fields, phonons or spin–orbit coupling", "program": "dft", "known_error": "In our tests on 54 crystals with direct gaps over 1.2 eV, it missed the refractive index measured below the gap by 3% on average, while Abbe numbers were about a quarter too high, and absorption near the edge was often only half the measured."}, "notes": ["The onsets share the error of HSE06's gap. In our tests on 35 oxides of early transition metals to which it gave over 4 eV, HSE06's gap was always wider than the measured one, mostly an edge of absorption, by 1.0 eV on average.", "Coordinates of k are in the reciprocal axes of the conventional cell.", "The remaining notes are on the crystal's structure and ground state.", "The gap in r²SCAN is typically 20 to 30% too narrow, by our tests."], "caution": "The crystal's structure or ground state is in some doubt; see the notes after the results.", "values": {"refractive_index_at_long_wavelengths": 1.71, "electronic_permittivity": 2.93, "refractive_index_at_589_nm": 1.75, "refractive_index_at_589_nm_by_polarisation": {"along b": 1.7, "at 46° from c": 1.72, "at 16° from a": 1.81}, "birefringence_at_long_wavelengths": 0.088, "birefringence_at_589_nm": 0.108, "abbe_number": 28, "onset_of_direct_absorption_at_1_per_μm_eV": 4.3, "onset_above_band_gap_eV": 0.11, "onset_of_direct_absorption_at_10_per_μm_eV": 4.53, "direct_absorption_at_589_nm_per_μm": 0, "efficiency_of_an_ideal_solar_cell_0.5_μm_thick_by_direct_absorption_percent": 0.0}, "structure": {"cell": {"a": 11.85, "b": 8.28, "c": 10.081, "beta": 119.85}, "sites": [["Ti", "4e", 0, 0.0497, 0.25], ["P", "8f", 0.0015, 0.258, 0.9749], ["P", "8f", 0.2004, 0.4863, 0.1915], ["O", "8f", 0.0257, 0.2142, 0.3991], ["O", "8f", 0.0328, 0.1207, 0.9029], ["O", "8f", 0.1134, 0.3536, 0.657], ["O", "8f", 0.118, 0.3826, 0.0366], ["O", "8f", 0.1811, 0.0393, 0.317], ["O", "8f", 0.2175, 0.4082, 0.3294]], "relaxed_in": "r²SCAN", "starting_structure": "a calculated one from the Materials Project"}, "ground_state": {"method": "r²SCAN", "program": "dft", "energy_above_hull_meV_per_atom": 23, "magnetic_order": "none"}, "notes_on_the_results": {"notes": ["Every transition is moved up by 1.29 eV, which makes the least direct gap 4.21 eV, as in HSE06. The band gap in HSE06 is 4.19 eV, and without phonons nothing is absorbed between the two.", "The transition across r²SCAN's least direct gap, at the zone-boundary point k = (1, 0, 0), is forbidden or nearly so: its Kane energy 2|p|²/m is under 0.01 eV. No transition at that point up to 3.0 eV higher has a mean Kane energy of 1 eV.", "Some polarisation reaches 1 per μm at 4.27 eV, and at 4.42 eV all of them do, a spread of 0.15 eV. The first polarisation lies at 56° from c and the last along b, 90° apart.", "Up to 11 eV, the mean ε₂, smoothed by 0.1 eV, has peaks of 2.6 at 4.7 eV, 2.6 at 6.1 eV, 0.83 at 8.1 eV and 1.9 at 10.6 eV.", "The remaining notes are on the crystal's structure and ground state.", "Another structure of this formula, one from the Materials Project in space group Pbcn, lies 5 meV per atom below the crystal."]}, "run_times": {"this_property": ["HSE06 single point with band energies (34 atoms, 30 k-points, bands at 5 k-points): 47 s on 16 vCPUs (AMD EPYC).", "r²SCAN single point with independent-particle optics (34 atoms, 45 k-points, 209 bands, k·p interpolation between the k-points): 31 s on 16 vCPUs (AMD EPYC).", "r²SCAN single point with independent-particle optics (34 atoms, 45 k-points, 1 k-point for the optics, 62 empty bands): 14 s on 16 vCPUs (AMD EPYC).", "Together these used 25 vCPU-minutes."]}}